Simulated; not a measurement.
{"formula": "ZrNi", "space_group": "Cmcm", "property": "sound speeds, the Debye temperature, and rough estimates of the thermal conductivity", "method": {"name": "Christoffel's equation for sound, starting from the crystal as relaxed in PBE", "program": "dft", "run_in": "PBE", "by_quantity": ["Debye temperature, longitudinal speed of sound, transverse speed of sound: PBE, from the elastic constants"], "in_general": "The elastic constants, from strained cells in the ground state's own method, give the speeds and the Debye temperature. Cahill's model gives the conductivity of a glass, and Slack's formula a rough one for the crystal, with no scattering calculated and the anharmonicity guessed from Poisson's ratio. In our test on 51 measured crystals, with r²SCAN's elastic constants, Slack's was typically off by a factor of 2.6, either way. The ground state's own program gives the stresses. Our own scripts fit the elastic constants to them, and apply the published formulas."}, "structure": {"cell": {"a": 3.301, "b": 9.997, "c": 4.072}, "sites": [["Zr", "4c", 0, 0.139, 0.25], ["Ni", "4c", 0, 0.4169, 0.25]], "relaxed_in": "PBE", "starting_structure": "a measured one from the Crystallography Open Database"}, "values": {"longitudinal_sound_speed_of_a_polycrystal_in_km/s": 5.04, "shear_sound_speed_of_a_polycrystal_in_km/s": 2.23, "Debye_mean_of_the_sound_speeds_in_km/s": 2.47, "highest_sound_speed_in_any_direction_in_km/s": 5.65, "lowest_sound_speed_in_any_direction_in_km/s": 1.15, "acoustic_impedance_of_a_polycrystal_in_MRayl": 37.3, "Debye_temperature_from_the_elastic_constants_in_K": 287, "least_lattice_thermal_conductivity_at_300_K_by_Cahill's_model_in_W/(m_K)": 0.73, "lattice_thermal_conductivity_at_300_K_by_Slack's_formula_in_W/(m_K)": null}, "notes_on_the_results": {"notes": ["Sound, from the elastic constants by the DFT code's PBE: in a polycrystal 5.04 km/s lengthwise and 2.23 in shear, from a bulk modulus of 139 GPa, a shear modulus of 36.8 GPa and a density of 7.41 g/cm³. Its acoustic impedance is 37.3 MRayl.", "The three waves' speeds in km/s are 4.92, 2.98 and 1.15 along a; 5.14, 3.28 and 1.15 along b; 5.16, 3.28 and 2.98 along c. Over all directions they range from 1.15 to 5.65.", "Debye temperature: 287 K, from a mean speed of 2.47 km/s, which is over the single crystal's directions and weights the slowest waves most.", "Cahill's model gives 0.73 W/(m K) at 300 K for the conductivity that its lattice would have as a glass, which is roughly the least that it could have.", "In PBE it is a metal, whose electrons carry and scatter heat, so Slack's estimate is left out."]}, "run_times": {"this_calculation": ["PBE relaxation in a fixed cell for the elastic constants, 6 runs (4 atoms, 8,712 k-points): from 50 s (4 steps) to 2.0 min (5 steps) on 16 vCPUs (AMD EPYC), summing to 8.3 min."]}}